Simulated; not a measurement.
{"formula": "Bi2(SO4)(TeO3)2", "space_group": "C2/c", "property": "point defect", "of": {"defect": "O vacancy", "site": ["O", "8f", 0.0833, 0.0093, 0.2988]}, "method": {"name": "r²SCAN supercell at one k-point, searched from several starting structures in PBEsol, corrected for its size, and set against HSE06's band edges", "program": "VASP 6.6.1, with our DFT code for the band edges and the permittivity, and pydefect 0.10.1 for the correction", "known_error": "Seven anion vacancies' levels were 0.6 eV from measured ones on average; formation energies were 0.5 eV off for Schottky and Frenkel pairs, nearly all in halides, and a like calculation of neutral oxygen vacancies was 0.8 eV off."}, "notes": ["Only the nearest neighbours are listed, so longer bonds may be left out. In such a compound of Bi, HSE06's gap may be too wide as well as too narrow, and the levels' depths err with it. The edges' error also passes into the formation energies of charged states, and of those with a shallow or localised carrier.", "The remaining notes are on the crystal's structure and ground state.", "With spin–orbit coupling a gap in r²SCAN is usually too narrow, so it needn't be nearer the real one than the gap without."], "caution": "Some of these results are doubtful; see the notes after them.", "structure": {"cell": {"a": 15.829, "b": 7.563, "c": 8.117, "beta": 112.79}, "sites": [["Bi", "8f", 0.1814, 0.1479, 0.1436], ["Te", "8f", 0.1139, 0.4263, 0.4647], ["S", "4e", 0, 0.8979, 0.25], ["O", "8f", 0.0128, 0.214, 0.9083], ["O", "8f", 0.0833, 0.0093, 0.2988], ["O", "8f", 0.1244, 0.3703, 0.2461], ["O", "8f", 0.1957, 0.2665, 0.6218], ["O", "8f", 0.2013, 0.3879, 0.0056]], "relaxed_in": "r²SCAN", "starting_structure": "a calculated one from the Materials Cloud three-dimensional crystals database, as copied in the data set Massive Atomic Diversity"}, "values": {"host_band_gap_eV": 4.94, "stable_charges": [2, 0], "further_charges_may_be_stable": true, "transition_levels": [{"charges": "+2/0", "above_valence_band_eV": 2.06, "below_conduction_band_eV": 2.88}], "formation_energy_with_fermi_level_at_valence_band_top_eV": {"+2": -3.06, "+1": -0.63, "0": 1.05}, "formation_energy_with_fermi_level_in_mid_gap_eV": 1.05, "growth_for_these_energies": {"favours_the_defect": "most", "chemical_potentials_from_elements_at_0_K_eV": {"O": -1.69}, "in_equilibrium_with": ["elemental Te", "solid Bi₂O₂(SO₄) from OQMD"]}, "opposite_growth": {"chemical_potentials_from_elements_at_0_K_eV": {"O": -1.1}, "in_equilibrium_with": ["O₂ gas at 1000 K and 1 bar"], "adds_to_formation_energy_eV": 0.59}}, "ground_state": {"method": "r²SCAN", "program": "our DFT code", "energy_above_hull_meV_per_atom": 0, "magnetic_order": "none"}, "notes_on_the_results": {"notes": ["From another starting structure this defect rearranged the whole cell, so a lower form exists, its energies are upper limits, and its levels may be wrong.", "Charges from +4 to 0 were calculated, in a supercell of 90 atoms whose images lie 9.6 Å apart. There, at one mean-value k-point, away from Γ, VASP relaxed twelve defect structures with PBEsol, and then, with r²SCAN, the best at each charge that the defect held. A relaxation stops, often at its first step in the second functional, once it is predicted to gain under 4 meV more in the first or 8 meV in the second, and that gain is counted. One that runs out of steps may have up to 50 meV left. The size correction (after Kumagai and Oba) uses a static permittivity of 14 to 21 by axis. Of three sites it is on the one that is lowest at a charge of +2, by 0.21 and 0.45 eV in PBEsol. Its other charges were started only there, and on another site its levels may differ. Of the five sites that O has, only three were calculated.", "Aligned by the mean electrostatic potential, HSE06's valence-band top lies 0.62 eV below r²SCAN's, and its conduction-band bottom 0.29 eV above r²SCAN's, whose gap is 4.03 eV with the supercell's settings. These values leave out spin–orbit coupling, which narrows the ground state's gap by 0.38 eV. Unless it is said below, a deep level stays put while those edges move, so its depth changes by that edge's shift.", "The level (+2/0) takes more than one electron at once (negative U), and there the charge +1 lies 0.38 eV higher.", "At a charge of +2, one S atom nearby moves 1.3 Å away from the site, and then has 4 O at 1.44 to 1.60 Å. At a charge of 0, its nearest S (at first 1.48 Å away) moves about 0.15 Å inwards.", "At a charge of +2 the defect can capture an electron from the conduction-band bottom, which frees 2.50 eV. Its luminescence isn't settled, since with the atoms held the charge of +1 didn't stay on the defect, so these numbers are only for information. The atoms then move, by 11.3 amu^½ Å in mass-weighted distance, and give 2.10 eV to phonons, so the emission peaks at 0.41 eV. Of that relaxation, 0.16 eV is the correction for the cell's size, mostly for the ions' polarisation beyond it. The motion and its forces are only those within the cell. By the forces that set off that motion, the phonons' mean energy is 28 meV, and so the Huang–Rhys factor is 74. That makes the band 0.57 eV wide at half its height in the cold, and 0.81 eV at 300 K. The two states' parabolas cross 0.02 eV up, which is the classical barrier to capture without light. Any error in HSE06's gap passes into these energies. This capture is at the level (+2/+1), 2.44 eV above the valence-band top and 2.50 eV below the conduction-band bottom. That isn't among the levels above, since the state at a charge of +1 misses being stable by 0.38 eV where it comes nearest. In that state, with one unpaired electron and 60% of the atoms' spin on one Te, one O atom nearby moves 1.4 Å towards the site, and then has 1 S at 1.49 Å.", "No run was made at a negative charge, since the search stops where PBEsol shows no level of the defect's own for more electrons, so such a state isn't ruled out.", "O₂ is taken as no richer than at 1000 K and 1 bar, and all else is at 0 K. With the Fermi level less than 1.53 eV above the valence-band top its energy is below zero, so it would form until it had pushed the Fermi level back.", "The remark that a lower form exists rests on a run at a charge of −4, beyond the charges that were calculated here. So a further charge may be stable, but that doesn't show a lower form at any of these.", "The remaining notes are on the crystal's structure and ground state.", "Without spin–orbit coupling, a wide gap in r²SCAN of an oxide of Bi is typically within about 10% of the measured edge of absorption."]}, "run_times": {"this_property": ["Our DFT code, r²SCAN single point (30 atoms, 3×3×3 k-mesh): 16 s on 4 vCPUs (AMD EPYC).", "Our DFT code, HSE06 single point with band energies (30 atoms, 16 k-points, bands at 2 k-points): 2.5 min on 16 vCPUs (AMD EPYC).", "Our DFT code, r²SCAN single point with band energies (30 atoms, 48 k-points, bands at 4 k-points): 12 s on 16 vCPUs (AMD EPYC).", "Our DFT code, r²SCAN DFPT Γ-point phonons, permittivity and Born charges with their ground state (30 atoms, 3×3×3 k-mesh, further k-points of its own for the field's response): 1.8 min on 16 vCPUs (AMD EPYC).", "Our DFT code, r²SCAN DFPT Γ-point phonons with their ground state (30 atoms, 100 k-points): 4.0 min on 16 vCPUs (AMD EPYC).", "pydefect, finite-size charge corrections, 14 runs: 2 to 5 s each on 4 vCPUs, summing to 43 s.", "Its runs, timed or not, include those on the perfect crystal, and any on an element, but not those behind its hull of competing phases."]}}